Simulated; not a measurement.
{"material": "amorphous SiO₂/largely crystalline HfO₂ with an oxide layer of 50% La and 50% Lu, at 10.9×10¹⁴ cations/cm²", "family": "thinner and thicker dipole layers between amorphous silica and largely crystalline hafnia", "design": {"dopant": "La", "codopant": "Lu", "share": 50, "cations": 12}, "added_cations_1e14_per_cm2": {"La": 5.44, "Lu": 5.44}, "method": "Learned potentials made this structure. NEP89 quenched the two films, and PET-MAD relaxed them, and then, with every mass set to 25 u, melted the middle of the stack at 5000 K, held it at 3200 K for 4.5 ps, cooled it to 1400 K in 9 ps and then to 100 K, and relaxed it. r²SCAN at 500 eV (PAW, Γ point, dipole correction) then relaxed it for up to 12 steps, towards 0.12 eV/Å. Atoms tagged 0 stayed where the potentials put them, and those tagged 2 moved as one body. The undoped stacks' and crystalline oxides' values were calculated beforehand in the DFT code, with the same PAW files. A threshold shift is the vacuum step of a blank, which is the same stack with a layer of HfO₂, less this stack's. The blank's layer has as many cations as this one. What HSE06 adds to the blank is taken from a blank with eight. No cell was tested for whether bonds still join the silica to the hafnia.", "check_against_measurements": "At this dose the method failed its check. With La, Al and Y, mean shifts from the blank were 0.37 V off, where predicting no shift gives 0.29, though the three came out in the measured order. From the stack with no layer, which wasn't the check's zero, they were 0.20 V off. The measured values were interpolated or scaled from other doses, and the other elements and quantities are unchecked at this one. Measured with La alone, in other stacks: −55 mV for each 10¹⁴/cm² (Suarez-Segovia et al., IEEE Electron Device Letters), and −0.35 V from a cap of unknown dose (Sato et al., VLSI Symposium 2008). No measured shift was compared for Lu.", "limits": "There is no silicon channel, gate metal or fixed charge, and the layer was put at the interface by hand. The potentials have no explicit long-range electrostatics. PET-MAD's energies favour large dipoles more than r²SCAN's do, so it probably exaggerates differences between layers. The slab's free faces can set its gap. The melt's height is fixed by an assumed volume for each oxide, which the added thickness mostly repeats.", "note": "This is one small glass. Its step scatters from glass to glass by 0.6 to 1.2 V, depending on the layer, so only the mean of many is a prediction. A state's shares are as the DFT code divides it among the atoms, and another division would give other shares.", "zero_of_the_shifts": "The blank only adds HfO₂ to HfO₂, which should shift nothing, yet its vacuum step lies 0.41 ± 0.05 V from that of the stack with no layer, for an unknown cause. So the zero of these shifts is unsure by about that much, and those from the blank were mostly more negative than the measured ones.", "threshold_shift_of_all_cells_V": {"mean": -0.626, "standard_error": 0.07, "cells": 127, "mean_from_the_stack_with_no_layer": -0.213}, "r2SCAN": {"vacuum_step_hafnia_less_silica_eV": -1.45, "slab_gap_eV": 4.268, "highest_filled_state_shares": {"Si": 0.01, "O": 0.89, "Hf": 0.01, "La": 0.04, "Lu": 0.06}, "lowest_empty_state_shares": {"Si": 0.02, "O": 0.51, "Hf": 0.04, "La": 0.24, "Lu": 0.19}, "threshold_shift_V": -0.665, "largest_force_left_eV_per_angstrom": 0.1, "dopants": {"La": {"effective_coordination_number": 4.57, "oxygen_bond_angstrom": 2.38, "share_of_its_oxygens_on_Si": 0.48, "share_of_its_oxygens_on_Hf": 0.36}, "Lu": {"effective_coordination_number": 4.63, "oxygen_bond_angstrom": 2.166, "share_of_its_oxygens_on_Si": 0.55, "share_of_its_oxygens_on_Hf": 0.18}}, "Si_O_Si_bridges": 39, "oxygens_on_one_Si": 18, "O_O_bonds": 0}, "structure_from_the_learned_potentials": {"cell_angstrom": [10.5, 10.5, 31.0], "elements": "Si O Si O Si O Si Si O O O Si O Si O O O Si O O O O Si O Si O O O O Si O O O O O O Si Si Si Si Si O O O O O Si O O O O O O O O O Si O O O Si Si O O O Si O Si O O Si Si O O Hf Hf O O Hf O Hf O O O O Hf Hf O Hf O Hf O O Hf O O O O O Hf O Hf O O O O Hf O O O O Hf O O Hf O O Hf Hf O O Hf O Hf Hf O Hf O O O Hf O O O Hf O O O O O O Hf Hf O La Lu La O Lu O O O O O Lu O Lu O O La O O La Lu La O Lu La O O O O O O", "tags": "010100001111110111111101100110010010111010000111100000100001010011010010121221122121122112221112211121211111221211112211122212121221221222121222111111111111111111111111111111", "positions_angstrom": [[3.743, 9.258, 7.41], [2.763, 3.884, 9.943], [0.996, 9.025, 6.569], [5.257, 4.184, 10.686], [5.669, 6.847, 7.576], [3.729, 0.395, 7.624], [1.188, 6.043, 6.249], [9.689, 3.949, 6.018], [5.168, 4.332, 18.078], [1.846, 5.396, 11.988], [9.677, 1.41, 12.842], [8.725, 1.257, 9.469], [1.732, 7.663, 10.612], [9.779, 2.748, 11.942], [6.398, 7.084, 9.001], [7.035, 9.443, 12.326], [5.429, 5.33, 13.127], [10.082, 10.456, 13.492], [0.233, 4.646, 10.071], [8.732, 10.48, 10.407], [2.39, 4.625, 15.022], [1.001, 2.849, 11.69], [3.985, 4.706, 6.371], [0.137, 6.54, 15.825], [1.536, 4.228, 10.89], [5.349, 4.508, 5.445], [6.988, 3.467, 7.278], [9.038, 2.5, 10.509], [4.476, 2.586, 16.149], [10.188, 5.199, 8.684], [9.614, 4.097, 7.645], [1.954, 9.327, 16.423], [8.946, 6.193, 8.968], [3.477, 3.138, 6.609], [3.74, 0.816, 14.077], [4.702, 2.614, 8.691], [5.433, 5.543, 11.53], [8.366, 9.319, 11.455], [4.213, 3.092, 10.147], [4.295, 1.884, 7.306], [10.174, 6.348, 17.364], [2.595, 9.152, 6.261], [4.532, 5.652, 7.621], [8.241, 4.316, 5.312], [0.747, 9.041, 8.179], [3.95, 1.931, 11.193], [2.631, 6.882, 11.732], [8.43, 8.0, 10.558], [9.624, 9.252, 12.503], [8.18, 1.117, 6.274], [0.695, 7.567, 5.902], [9.844, 1.242, 8.284], [0.072, 10.287, 6.08], [0.232, 5.026, 5.432], [4.153, 6.547, 11.207], [2.716, 5.594, 5.846], [6.854, 4.629, 6.127], [5.634, 1.477, 6.494], [7.288, 1.22, 8.685], [9.642, 3.847, 15.436], [9.772, 1.103, 6.632], [5.614, 2.93, 17.345], [5.046, 8.304, 7.074], [3.22, 8.6, 8.803], [6.985, 5.967, 11.144], [7.708, 6.751, 9.893], [6.85, 6.189, 6.637], [1.787, 8.931, 9.518], [0.929, 5.877, 7.86], [10.278, 2.436, 5.834], [4.995, 1.51, 14.875], [7.044, 1.832, 7.189], [10.346, 1.324, 18.08], [3.068, 3.074, 23.675], [5.466, 1.376, 20.386], [1.82, 6.566, 25.261], [5.923, 4.82, 25.685], [9.449, 8.349, 22.018], [2.784, 10.041, 21.526], [0.673, 4.817, 25.688], [1.82, 3.068, 25.261], [4.18, 1.299, 22.018], [8.318, 3.067, 23.675], [9.43, 3.167, 19.992], [0.464, 5.045, 18.089], [9.732, 8.316, 24.157], [7.07, 3.068, 25.262], [4.159, 6.597, 20.018], [2.764, 3.026, 21.553], [0.675, 8.317, 25.682], [4.482, 8.32, 24.157], [5.597, 10.07, 23.872], [4.225, 4.853, 21.978], [5.45, 4.771, 20.29], [1.434, 3.093, 19.894], [0.675, 1.318, 25.684], [8.317, 6.571, 23.675], [9.473, 1.313, 21.87], [1.537, 6.611, 19.981], [5.459, 8.302, 20.329], [3.116, 4.822, 25.633], [8.045, 6.537, 21.555], [0.346, 6.565, 23.872], [4.159, 3.053, 20.135], [4.212, 8.295, 21.996], [1.666, 8.32, 21.81], [8.096, 10.079, 21.513], [6.958, 8.31, 21.694], [0.348, 3.068, 23.871], [3.066, 10.068, 23.674], [9.302, 10.239, 14.884], [9.732, 4.816, 24.158], [1.693, 4.811, 21.795], [6.919, 4.849, 21.764], [0.216, 1.273, 20.119], [9.424, 9.97, 19.971], [8.367, 1.322, 25.633], [1.819, 10.067, 25.258], [0.179, 8.257, 20.365], [1.671, 1.256, 21.622], [4.177, 10.042, 20.055], [9.733, 1.319, 24.157], [5.924, 1.318, 25.687], [7.068, 6.569, 25.26], [8.095, 3.086, 21.554], [3.117, 8.318, 25.632], [2.845, 6.565, 21.587], [3.116, 1.32, 25.626], [6.943, 1.299, 21.788], [8.364, 4.82, 25.63], [4.482, 4.82, 24.158], [9.471, 4.77, 22.015], [8.368, 8.319, 25.633], [8.316, 10.07, 23.676], [0.29, 4.842, 20.338], [5.596, 3.069, 23.873], [3.067, 6.569, 23.675], [5.925, 8.321, 25.684], [6.704, 3.096, 20.032], [0.344, 10.067, 23.871], [6.669, 6.522, 19.808], [4.484, 1.318, 24.156], [7.07, 10.069, 25.262], [5.596, 6.57, 23.87], [9.135, 3.296, 17.534], [2.318, 1.005, 11.954], [6.861, 8.925, 14.501], [8.635, 5.86, 17.506], [0.455, 5.029, 14.352], [1.203, 10.433, 13.559], [2.673, 7.502, 13.233], [9.48, 6.515, 20.177], [6.312, 6.085, 15.522], [7.676, 8.731, 16.871], [6.266, 10.091, 17.671], [1.433, 9.903, 19.796], [4.233, 6.244, 14.742], [6.689, 10.107, 19.862], [4.689, 8.312, 14.86], [2.703, 4.246, 17.183], [6.008, 2.388, 14.007], [9.421, 4.081, 12.746], [7.32, 4.168, 14.336], [6.739, 6.784, 17.461], [2.823, 8.003, 18.085], [5.801, 0.297, 15.673], [2.862, 9.358, 14.551], [10.185, 9.792, 16.974], [3.474, 6.289, 16.836], [5.563, 1.573, 18.261], [1.77, 10.26, 10.42], [0.092, 7.763, 18.143], [5.252, 8.35, 18.208], [7.029, 3.133, 16.612]]}, "structure_after_r2SCAN": {"cell_angstrom": [10.5, 10.5, 31.0], "elements": "Si O Si O Si O Si Si O O O Si O Si O O O Si O O O O Si O Si O O O O Si O O O O O O Si Si Si Si Si O O O O O Si O O O O O O O O O Si O O O Si Si O O O Si O Si O O Si Si O O Hf Hf O O Hf O Hf O O O O Hf Hf O Hf O Hf O O Hf O O O O O Hf O Hf O O O O Hf O O O O Hf O O Hf O O Hf Hf O O Hf O Hf Hf O Hf O O O Hf O O O Hf O O O O O O Hf Hf O La Lu La O Lu O O O O O Lu O Lu O O La O O La Lu La O Lu La O O O O O O", "tags": "010100001111110111111101100110010010111010000111100000100001010011010010121221122121122112221112211121211111221211112211122212121221221222121222111111111111111111111111111111", "positions_angstrom": [[3.743, 9.258, 7.41], [2.749, 3.874, 9.852], [0.996, 9.025, 6.569], [5.285, 4.202, 10.54], [5.669, 6.847, 7.576], [3.729, 0.395, 7.624], [1.188, 6.043, 6.249], [9.689, 3.949, 6.018], [5.341, 4.025, 17.866], [1.865, 5.297, 11.931], [9.671, 1.351, 12.775], [8.721, 1.246, 9.454], [1.707, 7.552, 10.533], [9.79, 2.688, 11.886], [6.398, 7.084, 9.001], [6.95, 9.439, 12.192], [5.4, 5.148, 13.012], [10.052, 10.42, 13.483], [0.215, 4.605, 10.055], [8.778, 10.466, 10.382], [2.557, 4.415, 14.806], [1.002, 2.788, 11.64], [3.985, 4.706, 6.371], [0.231, 6.329, 15.614], [1.53, 4.151, 10.822], [5.349, 4.508, 5.445], [6.988, 3.467, 7.278], [9.014, 2.494, 10.475], [4.604, 2.311, 15.942], [10.188, 5.199, 8.684], [9.614, 4.097, 7.645], [2.052, 9.083, 16.298], [8.946, 6.193, 8.968], [3.477, 3.138, 6.609], [3.781, 0.624, 13.885], [4.702, 2.614, 8.691], [5.431, 5.506, 11.452], [8.332, 9.322, 11.407], [4.198, 3.108, 10.115], [4.295, 1.884, 7.306], [10.304, 6.046, 17.152], [2.595, 9.152, 6.261], [4.532, 5.652, 7.621], [8.241, 4.316, 5.312], [0.747, 9.041, 8.179], [3.922, 1.99, 11.192], [2.613, 6.794, 11.657], [8.444, 7.992, 10.536], [9.513, 9.201, 12.539], [8.18, 1.117, 6.274], [0.695, 7.567, 5.902], [9.844, 1.242, 8.284], [0.072, 10.287, 6.08], [0.232, 5.026, 5.432], [4.156, 6.521, 11.161], [2.716, 5.594, 5.846], [6.854, 4.629, 6.127], [5.634, 1.477, 6.494], [7.288, 1.22, 8.685], [10.051, 3.501, 15.29], [9.772, 1.103, 6.632], [5.773, 2.639, 17.111], [5.046, 8.304, 7.074], [3.22, 8.6, 8.803], [6.984, 5.982, 11.148], [7.71, 6.75, 9.884], [6.85, 6.189, 6.637], [1.781, 8.884, 9.516], [0.929, 5.877, 7.86], [10.278, 2.436, 5.834], [5.091, 1.276, 14.642], [7.044, 1.832, 7.189], [10.535, 1.014, 17.875], [3.22, 2.715, 23.426], [5.638, 1.033, 20.141], [1.971, 6.207, 25.012], [6.074, 4.461, 25.436], [9.602, 8.002, 21.774], [2.946, 9.702, 21.277], [0.824, 4.458, 25.439], [1.971, 2.709, 25.012], [4.345, 0.942, 21.767], [8.469, 2.708, 23.427], [9.613, 2.815, 19.759], [0.6, 4.746, 17.858], [9.883, 7.957, 23.908], [7.221, 2.71, 25.013], [4.336, 6.243, 19.81], [2.937, 2.691, 21.299], [0.826, 7.958, 25.433], [4.633, 7.961, 23.908], [5.748, 9.711, 23.623], [4.377, 4.48, 21.736], [5.616, 4.422, 20.057], [1.626, 2.777, 19.637], [0.826, 0.96, 25.435], [8.468, 6.212, 23.426], [9.631, 0.957, 21.633], [1.699, 6.267, 19.756], [5.621, 7.949, 20.107], [3.267, 4.463, 25.384], [8.202, 6.185, 21.31], [0.497, 6.206, 23.623], [4.333, 2.698, 19.885], [4.372, 7.959, 21.754], [1.83, 7.973, 21.582], [8.257, 9.732, 21.255], [7.12, 7.97, 21.458], [0.499, 2.71, 23.622], [3.217, 9.709, 23.425], [9.284, 10.246, 14.88], [9.884, 4.457, 23.909], [1.846, 4.466, 21.569], [7.077, 4.499, 21.529], [0.385, 0.951, 19.892], [9.592, 9.628, 19.715], [8.518, 0.963, 25.384], [1.97, 9.708, 25.01], [0.339, 7.914, 20.146], [1.84, 0.926, 21.375], [4.336, 9.69, 19.792], [9.884, 0.96, 23.909], [6.075, 0.959, 25.438], [7.219, 6.21, 25.011], [8.262, 2.734, 21.306], [3.268, 7.96, 25.383], [3.002, 6.211, 21.348], [3.268, 0.961, 25.378], [7.104, 0.943, 21.545], [8.515, 4.461, 25.381], [4.633, 4.461, 23.909], [9.626, 4.415, 21.773], [8.519, 7.96, 25.384], [8.468, 9.711, 23.427], [0.454, 4.499, 20.107], [5.747, 2.71, 23.624], [3.218, 6.21, 23.426], [6.076, 7.962, 25.435], [6.878, 2.748, 19.801], [0.495, 9.708, 23.623], [6.843, 6.179, 19.583], [4.636, 0.96, 23.907], [7.222, 9.71, 25.014], [5.747, 6.212, 23.621], [9.312, 2.962, 17.265], [2.381, 0.945, 12.005], [6.901, 8.644, 14.292], [8.768, 5.541, 17.253], [0.616, 4.846, 14.162], [1.172, 10.348, 13.556], [2.614, 7.384, 13.157], [9.642, 6.162, 19.95], [6.377, 5.836, 15.322], [7.757, 8.424, 16.633], [6.325, 9.754, 17.428], [1.603, 9.557, 19.581], [4.25, 6.025, 14.648], [6.855, 9.764, 19.602], [4.706, 8.102, 14.74], [2.796, 3.894, 16.974], [6.057, 2.168, 13.743], [9.415, 4.025, 12.676], [7.319, 3.962, 14.124], [6.867, 6.45, 17.262], [2.957, 7.737, 17.919], [5.881, 0.051, 15.417], [2.887, 9.173, 14.421], [10.273, 9.488, 16.832], [3.559, 5.965, 16.722], [5.753, 1.274, 18.01], [1.794, 10.166, 10.481], [0.215, 7.439, 17.957], [5.382, 7.987, 17.99], [7.167, 2.869, 16.342]]}, "run_times": ["melt and quench of 2 cells with the learned potential PET-MAD, 64 runs (174 atoms): 2,757 to 5,370 s each on 4 vCPUs (AMD EPYC, Intel Xeon).", "r²SCAN relaxation, 128 runs (174 atoms): 119 to 1,285 s each on 16 vCPUs (AMD EPYC, Intel Xeon).", "HSE06 single point, 3 runs (174 atoms): 583 to 1,109 s each on 16 vCPUs (AMD EPYC, Intel Xeon)."]}